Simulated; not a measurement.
{"material": "amorphous SiO₂/largely crystalline HfO₂ with an oxide layer of 50% Sc and 50% Y", "family": "dipole layers between amorphous silica and largely crystalline hafnia", "design": {"dopant": "Y", "codopant": "Sc", "share": 50}, "added_cations_1e14_per_cm2": {"Sc": 3.63, "Y": 3.63}, "method": "Learned potentials made this structure. NEP89 quenched the two films, and PET-MAD relaxed them, and then, with every mass set to 25 u, melted the middle of the stack at 5000 K, held it at 3200 K for 4.5 ps, cooled it to 1400 K in 9 ps and then to 100 K, and relaxed it. r²SCAN at 500 eV (PAW, Γ point, dipole correction) then relaxed it for up to 12 steps, towards 0.12 eV/Å. Atoms tagged 0 stayed where the potentials put them, and those tagged 2 moved as one body. The undoped stacks' and crystalline oxides' values were calculated beforehand in the DFT code, with the same PAW files. A threshold shift is the vacuum step of a blank, which is the same stack with a layer of HfO₂, less this stack's.", "check_against_measurements": "This method missed its check: for six elements, differences between mean shifts were 0.32 V off, where 0.25 was allowed and predicting no change gives 0.44. That supports a large change's direction, and not its size. The other quantities are unchecked. Measured with Sc alone, in other stacks: −0.05 V for a whole film of its oxide, with fixed charge taken out (Adachi et al., ECS Transactions 11(4), 157, 2007). Measured with Y alone, in other stacks: −0.14 V for 0.1 nm of its oxide, and −0.22 V for 0.7 nm (Zheng et al., IEEE Transactions on Electron Devices, 2022).", "limits": "There is no silicon channel, gate metal or fixed charge, and the layer was put at the interface by hand. The potentials have no explicit long-range electrostatics. PET-MAD's energies favour large dipoles more than r²SCAN's do, so it probably exaggerates differences between layers. The slab's free faces can set its gap. The melt's height is fixed by an assumed volume for each oxide, which the added thickness mostly repeats.", "note": "This is one small glass. Its step scatters from glass to glass by 0.6 to 1.2 V, depending on the layer, so only the mean of many is a prediction. A state's shares are as the DFT code divides it among the atoms, and another division would give other shares.", "zero_of_the_shifts": "The blank only adds HfO₂ to HfO₂, which should shift nothing, yet its vacuum step lies 0.26 ± 0.05 V from that of the stack with no layer, for an unknown cause. So the zero of these shifts is unsure by about that much, and those from the blank were mostly more negative than the measured ones.", "threshold_shift_of_all_cells_V": {"mean": -0.287, "standard_error": 0.081, "cells": 128, "mean_from_the_stack_with_no_layer": -0.023}, "r2SCAN": {"vacuum_step_hafnia_less_silica_eV": -2.163, "slab_gap_eV": 3.516, "highest_filled_state_shares": {"O": 0.93, "Si": 0.01, "Hf": 0.04, "Sc": 0.02, "Y": 0.01}, "lowest_empty_state_shares": {"O": 0.41, "Si": 0.0, "Hf": 0.57, "Sc": 0.02, "Y": 0.0}, "threshold_shift_V": 1.278, "largest_force_left_eV_per_angstrom": 0.657, "dopants": {"Sc": {"effective_coordination_number": 4.69, "oxygen_bond_angstrom": 2.077, "share_of_its_oxygens_on_Si": 0.16, "share_of_its_oxygens_on_Hf": 0.79}, "Y": {"effective_coordination_number": 4.69, "oxygen_bond_angstrom": 2.247, "share_of_its_oxygens_on_Si": 0.28, "share_of_its_oxygens_on_Hf": 0.67}}, "Si_O_Si_bridges": 45, "oxygens_on_one_Si": 6, "O_O_bonds": 0}, "structure_from_the_learned_potentials": {"cell_angstrom": [10.5, 10.5, 29.0], "elements": "O Si O O O O Si O O O Si O O Si O O Si Si Si O O Si O O O Si Si O Si O O O Si O O Si Si O O Si O Si O Si O O O O Si Si O O Si O O Si O O Si O O O O O O O Si O O O Si O O O Hf O O O O O Hf O O Hf O O Hf O O O Hf O O O Hf O O O Hf O Hf O O O O O O O O O O O Hf O O Hf Hf Hf O O Hf O O Hf Hf Hf Hf Hf Hf Hf O O O Hf Hf Hf O O O O O O Hf O O O O Sc O Sc O O O O Y Sc O Y O Sc O O Y Y", "tags": "01001000101100110111010010110011010010011000100000010010000101110110111111221222111211221221211221211122211212222211212222212122211111112111121211111111111111111111", "positions_angstrom": [[7.891, 5.193, 6.366], [9.347, 1.84, 10.398], [6.822, 0.282, 8.095], [1.609, 0.13, 8.046], [1.771, 2.081, 10.249], [0.536, 1.276, 5.924], [8.693, 3.921, 7.03], [8.406, 7.182, 8.067], [3.647, 8.887, 11.867], [0.491, 7.145, 7.959], [8.807, 4.678, 10.143], [7.821, 1.795, 9.897], [2.058, 3.404, 5.416], [9.74, 7.282, 9.005], [9.642, 6.103, 10.163], [7.101, 8.865, 9.889], [4.563, 2.6, 8.304], [2.284, 8.157, 11.39], [5.017, 4.846, 14.176], [7.286, 4.846, 10.674], [5.439, 8.671, 7.799], [9.99, 9.476, 11.125], [3.94, 5.146, 5.277], [1.858, 6.798, 5.686], [2.556, 4.831, 9.721], [4.308, 0.776, 5.976], [6.031, 5.737, 11.239], [1.068, 9.269, 11.4], [6.03, 9.64, 8.949], [7.02, 7.79, 5.893], [6.207, 9.599, 12.24], [4.298, 0.869, 12.423], [7.302, 1.797, 8.361], [9.834, 8.761, 9.658], [4.41, 7.724, 5.531], [0.564, 7.515, 6.363], [7.231, 8.593, 11.487], [9.622, 7.086, 5.735], [4.414, 2.258, 5.227], [2.783, 3.373, 10.46], [9.679, 0.582, 11.361], [1.221, 1.483, 8.848], [6.127, 2.892, 8.402], [3.434, 6.524, 6.013], [5.982, 5.332, 15.397], [3.928, 3.719, 7.35], [5.436, 10.142, 5.618], [4.317, 1.161, 7.567], [8.194, 6.815, 6.486], [3.628, 3.622, 5.761], [8.135, 2.38, 7.077], [1.788, 7.026, 12.387], [0.884, 2.815, 6.345], [3.536, 6.479, 7.623], [10.126, 1.441, 9.035], [1.424, 10.497, 6.424], [8.848, 4.271, 8.59], [2.868, 0.084, 5.688], [5.616, 8.594, 6.182], [9.556, 3.402, 10.914], [0.703, 9.109, 6.105], [6.723, 7.097, 11.755], [2.841, 3.615, 12.059], [4.937, 10.232, 10.003], [10.112, 3.799, 6.256], [4.121, 2.742, 9.831], [3.427, 6.187, 9.277], [1.507, 2.741, 7.861], [4.895, 5.98, 10.055], [8.773, 8.785, 11.987], [4.741, 10.066, 11.643], [2.654, 7.468, 9.927], [0.778, 10.215, 17.57], [2.791, 8.478, 19.627], [10.106, 0.595, 22.244], [8.359, 9.979, 21.957], [4.876, 9.965, 18.699], [6.607, 9.657, 23.769], [8.358, 7.255, 21.765], [8.354, 2.005, 21.757], [1.243, 3.539, 20.042], [1.69, 7.148, 17.276], [0.097, 4.199, 14.058], [4.856, 8.509, 23.346], [5.871, 3.119, 19.092], [6.631, 0.794, 20.182], [1.355, 8.511, 23.349], [1.355, 4.732, 21.959], [9.535, 1.189, 15.817], [4.856, 9.98, 21.954], [8.355, 3.256, 23.343], [3.221, 5.951, 20.175], [8.357, 4.73, 21.957], [7.935, 3.977, 17.759], [4.802, 8.159, 19.785], [3.107, 1.964, 23.713], [3.111, 7.215, 23.722], [6.36, 5.756, 20.071], [6.606, 5.844, 22.248], [3.053, 0.546, 20.237], [0.397, 2.439, 14.768], [0.294, 3.198, 16.81], [4.854, 4.732, 21.958], [6.603, 7.216, 23.717], [6.605, 1.964, 23.711], [9.521, 8.832, 15.451], [8.248, 1.18, 18.363], [4.852, 7.256, 21.762], [4.927, 6.926, 18.222], [4.854, 2.005, 21.757], [10.102, 1.963, 23.716], [1.355, 9.98, 21.956], [3.106, 0.595, 22.242], [1.353, 7.258, 21.767], [6.512, 8.808, 16.517], [4.684, 1.464, 19.498], [8.357, 8.508, 23.348], [1.498, 6.76, 19.321], [3.105, 9.657, 23.769], [1.352, 2.008, 21.759], [4.854, 3.256, 23.343], [10.108, 9.655, 23.773], [10.103, 7.213, 23.725], [5.044, 10.169, 16.694], [10.105, 5.846, 22.251], [8.185, 10.021, 19.615], [1.354, 3.258, 23.345], [6.608, 0.593, 22.241], [3.105, 5.846, 22.25], [10.425, 8.298, 17.065], [0.024, 5.497, 20.083], [9.874, 3.065, 19.358], [4.198, 1.689, 17.473], [10.163, 1.497, 17.742], [1.425, 10.031, 19.476], [4.743, 4.851, 19.309], [6.605, 4.404, 23.771], [3.358, 3.257, 19.728], [3.775, 8.971, 15.884], [10.09, 0.3, 20.115], [0.249, 8.326, 19.29], [10.105, 4.404, 23.773], [2.6, 3.102, 17.343], [3.104, 4.404, 23.773], [6.429, 0.976, 15.969], [3.554, 5.602, 14.455], [8.668, 9.194, 17.861], [3.261, 2.083, 13.476], [9.351, 6.577, 17.464], [8.116, 10.116, 15.982], [1.381, 1.52, 13.406], [2.376, 2.695, 15.425], [5.406, 5.087, 12.593], [6.84, 8.496, 19.677], [7.28, 7.24, 17.862], [9.796, 4.683, 17.905], [1.582, 4.676, 18.384], [3.724, 6.893, 16.281], [4.171, 4.47, 17.35], [7.823, 2.799, 19.519], [4.87, 3.238, 14.438], [1.504, 1.875, 18.696], [1.774, 5.166, 13.202], [6.012, 3.195, 16.458]]}, "structure_after_r2SCAN": {"cell_angstrom": [10.5, 10.5, 29.0], "elements": "O Si O O O O Si O O O Si O O Si O O Si Si Si O O Si O O O Si Si O Si O O O Si O O Si Si O O Si O Si O Si O O O O Si Si O O Si O O Si O O Si O O O O O O O Si O O O Si O O O Hf O O O O O Hf O O Hf O O Hf O O O Hf O O O Hf O O O Hf O Hf O O O O O O O O O O O Hf O O Hf Hf Hf O O Hf O O Hf Hf Hf Hf Hf Hf Hf O O O Hf Hf Hf O O O O O O Hf O O O O Sc O Sc O O O O Y Sc O Y O Sc O O Y Y", "tags": "01001000101100110111010010110011010010011000100000010010000101110110111111221222111211221221211221211122211212222211212222212122211111112111121211111111111111111111", "positions_angstrom": [[7.891, 5.193, 6.366], [9.349, 1.829, 10.378], [6.822, 0.282, 8.095], [1.609, 0.13, 8.046], [1.765, 2.076, 10.247], [0.536, 1.276, 5.924], [8.693, 3.921, 7.03], [8.406, 7.182, 8.067], [3.638, 8.797, 11.901], [0.491, 7.145, 7.959], [8.828, 4.674, 10.129], [7.82, 1.776, 9.899], [2.058, 3.404, 5.416], [9.74, 7.282, 9.005], [9.652, 6.104, 10.163], [7.127, 8.892, 9.876], [4.563, 2.6, 8.304], [2.266, 8.074, 11.418], [5.029, 4.876, 14.031], [7.296, 4.811, 10.611], [5.439, 8.671, 7.799], [10.007, 9.467, 11.124], [3.94, 5.146, 5.277], [1.858, 6.798, 5.686], [2.554, 4.829, 9.672], [4.308, 0.776, 5.976], [6.058, 5.726, 11.138], [1.069, 9.209, 11.414], [6.03, 9.64, 8.949], [7.02, 7.79, 5.893], [6.193, 9.51, 12.258], [4.347, 0.814, 12.386], [7.302, 1.797, 8.361], [9.827, 8.761, 9.659], [4.41, 7.724, 5.531], [0.564, 7.515, 6.363], [7.247, 8.572, 11.456], [9.622, 7.086, 5.735], [4.414, 2.258, 5.227], [2.764, 3.383, 10.409], [9.713, 0.588, 11.366], [1.221, 1.483, 8.848], [6.127, 2.892, 8.402], [3.434, 6.524, 6.013], [5.924, 5.594, 15.205], [3.928, 3.719, 7.35], [5.436, 10.142, 5.618], [4.317, 1.161, 7.567], [8.194, 6.815, 6.486], [3.628, 3.622, 5.761], [8.135, 2.38, 7.077], [1.718, 6.923, 12.373], [0.884, 2.815, 6.345], [3.536, 6.479, 7.623], [10.125, 1.422, 9.021], [1.424, 10.497, 6.424], [8.848, 4.271, 8.59], [2.868, 0.084, 5.688], [5.616, 8.594, 6.182], [9.575, 3.389, 10.866], [0.703, 9.109, 6.105], [6.786, 7.059, 11.674], [2.774, 3.613, 12.008], [4.917, 10.162, 10.013], [10.112, 3.799, 6.256], [4.112, 2.737, 9.829], [3.425, 6.188, 9.254], [1.507, 2.741, 7.861], [4.91, 5.978, 9.988], [8.77, 8.81, 11.986], [4.727, 9.972, 11.643], [2.65, 7.445, 9.939], [0.788, 9.993, 17.04], [2.725, 8.178, 19.121], [9.979, 0.273, 21.704], [8.231, 9.657, 21.418], [4.727, 9.733, 18.077], [6.479, 9.335, 23.229], [8.23, 6.933, 21.225], [8.227, 1.684, 21.218], [1.158, 3.305, 19.494], [1.553, 6.934, 16.768], [-0.151, 3.92, 13.532], [4.728, 8.188, 22.806], [5.78, 2.79, 18.566], [6.353, 0.328, 19.681], [1.228, 8.189, 22.81], [1.227, 4.411, 21.42], [9.38, 0.922, 15.332], [4.728, 9.658, 21.415], [8.228, 2.934, 22.804], [2.985, 5.505, 19.673], [8.229, 4.408, 21.418], [7.782, 4.037, 17.305], [4.818, 8.09, 19.269], [2.98, 1.642, 23.174], [2.983, 6.893, 23.182], [6.443, 5.116, 19.612], [6.478, 5.522, 21.709], [2.952, 0.259, 19.7], [0.229, 2.256, 14.372], [-0.013, 2.924, 16.338], [4.726, 4.41, 21.419], [6.475, 6.894, 23.177], [6.477, 1.642, 23.172], [9.426, 8.489, 14.886], [8.027, 1.24, 18.048], [4.724, 6.935, 21.222], [4.843, 6.627, 17.929], [4.726, 1.684, 21.218], [9.975, 1.641, 23.177], [1.228, 9.659, 21.417], [2.978, 0.273, 21.703], [1.225, 6.937, 21.228], [6.446, 8.585, 15.977], [4.566, 1.19, 18.948], [8.23, 8.187, 22.808], [1.389, 6.54, 18.823], [2.977, 9.335, 23.23], [1.225, 1.686, 21.22], [4.727, 2.934, 22.804], [9.98, 9.334, 23.233], [9.976, 6.892, 23.186], [4.992, 9.978, 16.094], [9.978, 5.524, 21.712], [8.022, 9.87, 19.01], [1.226, 2.937, 22.806], [6.48, 0.271, 21.702], [2.977, 5.525, 21.711], [10.322, 8.144, 16.544], [-0.093, 5.279, 19.549], [9.765, 2.921, 18.861], [4.107, 1.461, 16.86], [9.942, 1.206, 17.316], [1.332, 9.764, 18.938], [4.651, 4.562, 18.891], [6.477, 4.083, 23.232], [3.265, 2.944, 19.172], [3.62, 8.838, 15.416], [9.973, 0.068, 19.535], [0.138, 8.101, 18.779], [9.978, 4.082, 23.234], [2.564, 2.949, 16.846], [2.976, 4.083, 23.234], [6.415, 0.763, 15.419], [3.538, 5.531, 14.238], [8.734, 9.417, 17.21], [3.256, 2.076, 13.318], [9.224, 6.438, 16.942], [8.046, 9.841, 15.257], [1.54, 1.16, 13.44], [2.16, 3.213, 14.91], [5.436, 5.066, 12.473], [6.825, 8.201, 18.951], [7.047, 6.712, 16.968], [9.74, 4.53, 17.376], [1.449, 4.442, 17.816], [3.639, 6.817, 15.949], [4.142, 4.232, 16.953], [7.722, 3.058, 19.133], [4.998, 3.267, 14.307], [1.362, 1.687, 18.144], [1.635, 5.055, 13.198], [6.071, 2.801, 16.187]]}, "run_times": ["melt and quench of 2 cells with the learned potential PET-MAD, 64 runs (164 atoms): 2,066 to 5,312 s each on 4 vCPUs (AMD EPYC, Intel Xeon).", "r²SCAN relaxation, 128 runs (164 atoms): 88 to 698 s each on 16 vCPUs (AMD EPYC, Intel Xeon).", "HSE06 single point, 4 runs (164 atoms): 453 to 908 s each on 16 vCPUs (AMD EPYC, Intel Xeon)."]}